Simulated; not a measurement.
{"formula": "Ba3Pt4In4", "space_group": "Immm", "property": "surface energy and work function", "of": {"face": "(0 0 1)", "terminations": ["Ba, with 2 In at 0.99 Å beneath it as cut", "BaPt2, with Ba at 1.73 Å beneath it as cut"]}, "method": {"name": "r²SCAN on a slab", "program": "dft", "known_error": "In our r²SCAN tests, work functions were 0.2 eV too low on average and up to 0.7 (37 faces of 16 crystals), and five elements' mean surface energies within 21% of measurement; compounds' are untested."}, "notes": ["The surface stress is rough: in our test on one face of a metal, it went from 0.8 to 1.9 N/m with the mesh and the thickness.", "The cut breaks 13.7 Ba–Pt (3.37 to 3.42 Å), 5.5 Pt–In (2.79 Å) and 2.7 Ba–Ba (3.45 Å) bonds per nm², for the two new faces together.", "The slab's two sides differ, so its energy and stress are their means, and any pair of numbers is in the order of the terminations.", "The slab is bare and stoichiometric. A learned potential (PET-OMat) chose its cut and starting positions, from which r²SCAN relaxed it, with its middle held. A reconstruction may have been missed, and no other thickness was tried.", "The values leave out spin–orbit coupling."], "structure": {"cell": {"a": 4.406, "b": 8.269, "c": 15.303}, "sites": [["Ba", "2a", 0, 0, 0], ["Ba", "4j", 0.5, 0, 0.3872], ["Pt", "4h", 0, 0.227, 0.5], ["Pt", "4i", 0, 0, 0.2234], ["In", "8l", 0, 0.3058, 0.3226]], "relaxed_in": "r²SCAN", "starting_structure": "a calculated one from the Open Quantum Materials Database", "slab": {"atoms": 22, "thickness_A": 15.3, "surface_cell": {"a": 4.41, "b": 8.27, "gamma": 90.0}}}, "values": {"mean_surface_energy_J_per_m2": 0.77, "work_function_eV": [2.39, 3.12], "mean_tensile_surface_stress_averaged_over_directions_N_per_m": 0.2, "outer_atoms_move_out_from_slab_middle_A": [{"Ba": 0.04}, {"Ba": -0.14, "Pt": -0.27}]}, "ground_state": {"method": "r²SCAN", "program": "dft", "energy_above_hull_meV_per_atom": 0, "magnetic_order": "none"}, "notes_on_the_results": {"notes": ["Another cut of this face gives 0.71 J/m²."]}, "run_times": {"this_property": ["The learned potential PET-OMat, first guess at the structure, which DFT may not use (11 atoms): 8 s on 4 vCPUs (AMD EPYC).", "The learned potential PET-OMat, screening and relaxations of candidate slabs, 3 runs (at most 112 atoms): from 35 s (1 face) to 7.4 min (13 faces) on 16 vCPUs (AMD EPYC), summing to 8.7 min.", "r²SCAN relaxation in a fixed cell, 4 runs (cell with vacuum): from 63 s (22 atoms, 45 k-points, 5 steps) to 2.6 min (44 atoms, 27 k-points, 6 steps) on 16 vCPUs (Intel Xeon), summing to 6.8 min.", "r²SCAN single point, 8 runs: from 35 s (22 atoms, 91 k-points, cell with vacuum) to 2.8 min (22 atoms, 468 k-points) on 16 vCPUs (Intel Xeon), summing to 13 min.", "Together these used 7.6 vCPU-hours.", "These runs were for 4 cuts of its faces together."]}}